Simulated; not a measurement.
{"formula": "ZrPdGa2", "space_group": "Cmcm", "property": "optical response and colour of a metal", "method": {"name": "r²SCAN", "program": "dft", "known_error": "In our tests on 21 metals, its reflectance near 633 nm missed the measured one by 4 percentage points in the median, but by 19 to 28 in copper, TiN and AuAl₂, and in an earlier test by 38 in VN."}, "notes": ["The spectrum is that of independent particles, without local fields or spin–orbit coupling. The free electrons' damping isn't calculated, but taken as 0.1 eV. The transitions between bands are smeared by 0.1 eV, and their lifetimes, which would smooth peaks and dips, are left out.", "A reflectance is a flat surface's at normal incidence, and the colour is that of its mirror reflection in daylight. They and ε are means over polarisations. The film is free-standing and has that mean ε, and the sunlight is AM1.5G. The sphere is far smaller than the wavelength, and a value for a range is a mean over photon energy.", "The lowest plasmon is taken as the first energy at which ε₁ rises through zero with an ε₂ under 2, or under 5 if that zero is sharp. The strongest peak of energy loss can lie far higher. Over 8 eV ε₁ often grazes zero, so the plasmon can be many eV wide, and another zero could have counted. Its energy hasn't been tested against measurement."], "caution": "The crystal's structure or ground state is in some doubt; see the notes after the results.", "structure": {"cell": {"a": 4.241, "b": 9.95, "c": 6.334}, "sites": [["Zr", "4c", 0, 0.08, 0.25], ["Pd", "4c", 0, 0.794, 0.25], ["Ga", "8f", 0, 0.3763, 0.0488]], "relaxed_in": "r²SCAN", "starting_structure": "a calculated one from the Alexandria database"}, "values": {"unscreened_plasma_energy_of_free_electrons_eV": 4.04, "least_unscreened_plasma_energy_over_polarisations_eV": 3.3, "polarisation_of_plasmon_and_onset": "along b", "lowest_plasmon_eV": 14.55, "interband_onset_eV": null, "reflectance_percent": {"450 nm": 51, "550 nm": 51, "633 nm": 52, "650 nm": 53}, "permittivity_at_633_nm": {"ε1": 3.7, "ε2": 20}, "interband_ε2": {"0.5 eV": 14, "0.75 eV": 17, "1 eV": 22, "1.25 eV": 33, "1.5 eV": 29, "2 eV": 20, "3 eV": 14, "5 eV": 13}, "colour_CIELAB": {"L*": 76, "a*": 1, "b*": 0, "C*": 1}, "sunlight_absorbed_by_an_opaque_piece_percent": 46, "daylight_through_a_10_nm_film_percent": 22, "width_of_hyperbolic_range_eV": 0.0, "absorption_of_a_small_sphere_in_water_um2_per_um3": {"400 to 700 nm": 13, "700 to 1350 nm": 4.4}, "mean_interband_ε2_from_800_to_2500_nm": 24}, "ground_state": {"method": "r²SCAN", "program": "dft", "energy_above_hull_meV_per_atom": 11, "magnetic_order": "none"}, "notes_on_the_results": {"notes": ["The free electrons' plasma energy is 4.04 eV (4.2 along a, 4.5 along b and 3.3 along c). The plasmon is given for light polarised along b, where the crystal conducts best. That polarisation's ε₁ first rises through zero at 0.78 eV, but with an ε₂ of 18 that is too damped to count as a plasmon. The lowest zero that is sharp, or has little loss, is the plasmon at 14.55 eV.", "Up to 8 eV, the mean ε₂ of the transitions between bands has a local peak of 34 at 1.3 eV. For light polarised along b, the ε₂ of the transitions between bands is already over 1 at 0.3 eV, the lowest energy that is looked at, so no onset is given. A clear window, in which it stays under 1 just above the plasmon, is looked for only where the plasmon lies under 5 eV.", "At 633 nm, by axis, ε is −1.0 + 19i along a, 8.5 + 23i along b and 3.6 + 20i along c. Depending on the polarisation, it reflects 54% along a, 51% along b and 51% along c, a contrast of 2 points by the unrounded values.", "The absorption of a small sphere of it in water has no strong, clear peak between 0.5 and 5 eV, but rises to 41 μm² per μm³ by 5 eV. The sphere's plasmon needs ε₁ near −3.5 and a small ε₂.", "From 2.27 eV to 3.94 eV, ε₁ is negative for one polarisation and positive for another, and that is the widest of several such stretches. But to count as hyperbolic it has to be larger in size than ε₂ in both, and no such range is 0.05 eV wide. Within that stretch it comes nearest at 3.05 eV, where ε is 3.7 + 14i along a, −3.6 + 13i along b and 2.4 + 15i along c.", "The remaining notes are on the crystal's structure and ground state.", "The crystal lies 11 meV per atom above another structure of this formula, one from Alexandria in space group Pnma."]}, "run_times": {"this_property": ["r²SCAN single point with independent-particle optics (8 atoms, 480 k-points, 240-point k-mesh for the optics, 119 bands, k·p interpolation between the k-points): 2.1 min on 4 vCPUs (AMD EPYC)."]}}